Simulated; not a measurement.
{"formula": "C10H9BrClNO2", "space_group": "P2_1", "property": "Bader charges", "method": {"name": "r²SCAN+rVV10, with Bader's analysis of the density", "program": "our DFT code", "known_error": "In our tests on over 100 crystals, our DFT code's and VASP's mean charges of an element differed by 0.01 e in the median, and by about 0.3 e at most, in perchlorates, where our DFT code's match a calculation with all the electrons."}, "notes": ["Sites are numbered by element in the order of the structure's list, and are given only where an element's atoms differ by 0.05 e or more.", "A Bader charge is not an oxidation state: in a salt it's usually smaller, and in an alloy it also counts how the atoms share the space.", "Our own script averages the atoms' charges, and gives any maximum of the density on a bond between two like atoms of a non-metal or metalloid to those atoms.", "The remaining notes are on the crystal's structure and ground state.", "In a crystal of molecules, the gap in r²SCAN+rVV10 was typically 35 to 45% narrower than by G₀W₀ in our tests."], "values": {"mean_charges_e": {"C": 0.29, "H": 0.13, "O": -1.2, "N": -1.31, "Br": -0.08, "Cl": -0.3}, "charges_of_unlike_sites_e": {"C1": -0.03, "C2": 0.41, "C3": 0.45, "C4": 0.11, "C5": -0.01, "C6": 0.0, "C7": -0.03, "C8": -0.14, "C9": 2.15, "C10": 0.0, "H1": 0.05, "H2": 0.1, "H3": 0.09, "H4": 0.08, "H5": 0.07, "H6": 0.08, "H7": 0.53, "H8": 0.1, "H9": 0.08, "O1": -1.13, "O2": -1.28}, "mean_basin_volumes_Å3": {"C": 8.9, "H": 5.5, "O": 16.2, "N": 13.6, "Br": 34.6, "Cl": 28.7}}, "structure": {"cell": {"a": 5.86, "b": 7.578, "c": 11.239, "beta": 95.91}, "sites": [["C", "2a", 0.0009, 0, 0.0615], ["C", "2a", 0.0327, 0.9372, 0.3784], ["C", "2a", 0.0393, 0.7422, 0.3396], ["C", "2a", 0.0617, 0.555, 0.7258], ["C", "2a", 0.0815, 0.0721, 0.1719], ["C", "2a", 0.126, 0.0145, 0.9633], ["C", "2a", 0.2925, 0.1599, 0.1837], ["C", "2a", 0.3341, 0.1031, 0.9773], ["C", "2a", 0.3909, 0.8154, 0.4326], ["C", "2a", 0.4198, 0.1749, 0.0867], ["H", "2a", 0.0222, 0.7271, 0.2424], ["H", "2a", 0.0797, 0.453, 0.5505], ["H", "2a", 0.0599, 0.9598, 0.8776], ["H", "2a", 0.0909, 0.1638, 0.6226], ["H", "2a", 0.164, 0.4337, 0.9494], ["H", "2a", 0.2317, 0.5045, 0.7577], ["H", "2a", 0.3306, 0.0795, 0.4648], ["H", "2a", 0.3556, 0.2221, 0.2676], ["H", "2a", 0.4187, 0.7455, 0.9047], ["O", "2a", 0.2629, 0.6788, 0.3852], ["O", "2a", 0.4117, 0.2934, 0.5235], ["N", "2a", 0.2705, 0.9664, 0.422], ["Br", "2a", 0.4985, 0.1371, 0.8417], ["Cl", "2a", 0.1178, 0.7732, 0.6668]], "relaxed_in": "r²SCAN+rVV10", "starting_structure": "a measured one from the Crystallography Open Database"}, "ground_state": {"method": "r²SCAN+rVV10", "program": "our DFT code", "energy_above_hull_meV_per_atom": 259, "magnetic_order": "none"}, "run_times": {"this_property": ["Our DFT code, r²SCAN+rVV10 single point with Bader charges (48 atoms, 90 k-points): 60 s on 16 vCPUs (Intel Xeon)."]}}